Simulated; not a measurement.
{"formula": "VF3·3H2O", "space_group": "R3m", "property": "refractive index and optical absorption", "method": {"name": "r²SCAN+U+rVV10 by independent particles, moved to HSE06's gap, without excitons, local fields, phonons or spin–orbit coupling", "program": "dft", "known_error": "We have no test on magnets, and in our tests on 54 other crystals with direct gaps over 1.2 eV, it missed the refractive index measured below the gap by 3% on average."}, "notes": ["In a magnet one shift for all transitions is crude, and those within an ion's own shell, which colour many such crystals, are missing.", "The onsets share the error of HSE06's gap. In our tests on seven magnetic oxides of Ti or V, HSE06's gap was 0.9 to 2.2 eV wider than the measured one.", "The remaining notes are on the crystal's structure and ground state.", "In our tests on oxides, the gap in r²SCAN with a U missed measured ones by 0.5 eV on average, and was about as often too wide as too narrow.", "r²SCAN+U+rVV10 can choose the wrong magnetic order, or give one to a crystal that really has none."], "caution": "The crystal's structure or ground state is in some doubt; see the notes after the results.", "structure": {"cell": {"a": 7.259, "c": 7.666}, "sites": [["V", "3a", 0, 0, 0], ["O", "9b", 0.1308, 0.8692, 0.1509], ["H", "18c", 0.0618, 0.3476, 0.1691], ["F", "9b", 0.2053, 0.7947, 0.5272]], "relaxed_in": "r²SCAN+U+rVV10 (U = 1 eV on V)", "starting_structure": "a calculated one from the Materials Project"}, "values": {"refractive_index_at_long_wavelengths": 1.48, "electronic_permittivity": 2.19, "refractive_index_at_589_nm": 1.49, "refractive_index_at_589_nm_by_polarisation": {"across c": 1.51, "along c": 1.45}, "birefringence_at_long_wavelengths": 0.063, "birefringence_at_589_nm": 0.064, "abbe_number": 69, "onset_of_direct_absorption_at_1_per_μm_eV": 6.29, "onset_above_band_gap_eV": 2.36, "onset_of_direct_absorption_at_10_per_μm_eV": 6.4, "direct_absorption_at_589_nm_per_μm": 0, "efficiency_of_an_ideal_solar_cell_0.5_μm_thick_by_direct_absorption_percent": 0.0}, "ground_state": {"method": "r²SCAN+U+rVV10", "program": "dft", "energy_above_hull_meV_per_atom": 0, "magnetic_order": "antiferromagnetic", "kind_of_order_is_decided_in_this_method": false}, "notes_on_the_results": {"notes": ["Every transition is moved up by 1.78 eV, which makes the least direct gap 3.96 eV, as in HSE06. The band gap in HSE06 is 3.93 eV, and without phonons nothing is absorbed between the two.", "The transition across r²SCAN+U+rVV10's least direct gap is forbidden or nearly so: its Kane energy 2|p|²/m is under 0.01 eV. No transition at that point up to 3.0 eV higher has a mean Kane energy of 1 eV.", "Direct absorption that is under 1 per μm, but can still matter in a thick piece, begins at the least direct gap of 3.96 eV.", "The polarisations' onsets lie close together: their spread, from where one reaches 1 per μm to where all do, is 0.02 eV.", "Up to 11 eV, the mean ε₂, smoothed by 0.1 eV, has 6 peaks, of which the lowest in energy and the most prominent are 0.55 at 6.5 eV, 0.88 at 7.7 eV, 0.95 at 8.9 eV and 1.5 at 9.8 eV.", "The remaining notes are on the crystal's structure and ground state.", "The magnetic order is undecided, since the lowest states are too close to rank with confidence.", "The gap depends on the order: in r²SCAN+U+rVV10 and on the same k-points, another state, with a net moment of 2.0 μB per formula unit, has a gap that is 0.16 eV narrower."]}, "run_times": {"this_property": ["HSE06 single point with band energies (26 atoms, 50 k-points, bands at 3 k-points, spin-polarised): 68 s on 16 vCPUs (AMD EPYC).", "r²SCAN+U+rVV10 single point with independent-particle optics (26 atoms, 175 k-points, 128 bands, k·p interpolation between the k-points, spin-polarised): 52 s on 16 vCPUs (AMD EPYC).", "r²SCAN+U+rVV10 single point with independent-particle optics (26 atoms, 175 k-points, 1 k-point for the optics, 44 empty bands, spin-polarised): 25 s on 16 vCPUs (AMD EPYC).", "Together these used 39 vCPU-minutes."]}}